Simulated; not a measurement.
{"formula": "Rb2HfS4", "space_group": "Pbca", "property": "electric field gradients and quadrupole couplings", "method": {"name": "r²SCAN+rVV10", "program": "dft", "known_error": "In our tests on 74 crystals, 83 quadrupole couplings of various elements lay typically 10% from the measured ones, and within 25% four times in five, though small ones can be far off."}, "notes": ["The gradients are for atoms at rest. Vzz is the tensor's principal value of largest size. A coupling is the size of eQVzz/h, for the isotope's tabulated quadrupole moment Q (Stone, IAEA, INDC(NDS)-0833, 2021). A site's number counts its element's sites in the structure's order.", "Spin–orbit coupling is left out, which can move the gradients at and beside Hf. In our tests it moved some heavy elements' by next to nothing, and Bi's in Bi₂Se₃ by over half.", "The remaining notes are on the crystal's structure and ground state.", "The gap in r²SCAN+rVV10 is typically 20 to 30% too narrow, by our tests."], "values": {"sites": {"Rb1": {"Vzz_1e21_V_per_m2": -3.48, "asymmetry": 0.53, "Vzz_axis": "at 26° to its shortest bond (to S)", "isotope": "87Rb", "quadrupole_coupling_size_MHz": 11.2, "highest_NQR_line_MHz": 5.87}, "Rb2": {"Vzz_1e21_V_per_m2": -5.61, "asymmetry": 0.43, "Vzz_axis": "at 25° to its shortest bond (to S)", "isotope": "87Rb", "quadrupole_coupling_size_MHz": 18.1, "highest_NQR_line_MHz": 9.33}, "Hf": {"Vzz_1e21_V_per_m2": 14.3, "asymmetry": 0.64, "isotope": "177Hf", "quadrupole_coupling_size_MHz": 1163, "highest_NQR_line_MHz": 238}, "S1": {"Vzz_1e21_V_per_m2": 26.5, "asymmetry": 0.3, "isotope": "33S", "quadrupole_coupling_size_MHz": 44.4, "highest_NQR_line_MHz": 22.5}, "S2": {"Vzz_1e21_V_per_m2": 26.4, "asymmetry": 0.26, "isotope": "33S", "quadrupole_coupling_size_MHz": 44.4, "highest_NQR_line_MHz": 22.4}, "S3": {"Vzz_1e21_V_per_m2": -1.89, "asymmetry": 0.13, "isotope": "33S", "quadrupole_coupling_size_MHz": 3.17, "highest_NQR_line_MHz": 1.59}, "S4": {"Vzz_1e21_V_per_m2": 1.87, "asymmetry": 0.6, "isotope": "33S", "quadrupole_coupling_size_MHz": 3.13, "highest_NQR_line_MHz": 1.66}}}, "structure": {"cell": {"a": 6.682, "b": 23.463, "c": 9.757}, "sites": [["Rb", "8c", 0.0405, 0.1977, 0.069], ["Rb", "8c", 0.1915, 0.5346, 0.3556], ["Hf", "8c", 0.0333, 0.1317, 0.673], ["S", "8c", 0.0463, 0.1593, 0.4167], ["S", "8c", 0.1308, 0.587, 0.0394], ["S", "8c", 0.1512, 0.5688, 0.6674], ["S", "8c", 0.2323, 0.7033, 0.7708]], "relaxed_in": "r²SCAN+rVV10", "starting_structure": "a calculated one from the Materials Project"}, "ground_state": {"method": "r²SCAN+rVV10", "program": "dft", "energy_above_hull_meV_per_atom": 0, "magnetic_order": "none"}, "run_times": {"this_property": ["r²SCAN+rVV10 single point with electric field gradients (56 atoms, 24 k-points): 1.9 min on 16 vCPUs (Intel Xeon)."]}}